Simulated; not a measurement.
{"formula": "Y2PdAl8", "space_group": "P4/mmm", "property": "surface energy and work function", "of": {"face": "(1 1 3)", "termination": "2 Al, with YAl at 0.12 Å beneath it as cut"}, "method": {"name": "r²SCAN on a slab", "program": "dft", "known_error": "In our r²SCAN tests, work functions were 0.2 eV too low on average and up to 0.7 (37 faces of 16 crystals), and five elements' mean surface energies within 21% of measurement; compounds' are untested."}, "notes": ["The surface stress is rough: in our test on one face of a metal, it went from 0.8 to 1.9 N/m with the mesh and the thickness.", "The cut breaks 18.4 Al–Al (2.76 to 3.06 Å), 13.8 Y–Al (2.99 to 3.03 Å) and 4.6 Pd–Al (2.55 Å) bonds per nm², for the two new faces together.", "The slab is bare and stoichiometric. A learned potential (PET-OMat) chose its cut and starting positions, from which r²SCAN relaxed it. A reconstruction may have been missed, and no other thickness was tried."], "structure": {"cell": {"a": 4.285, "c": 11.123}, "sites": [["Y", "2g", 0, 0, 0.3115], ["Pd", "1a", 0, 0, 0], ["Al", "2e", 0, 0.5, 0.5], ["Al", "2h", 0.5, 0.5, 0.3034], ["Al", "4i", 0, 0.5, 0.1243]], "relaxed_in": "r²SCAN", "starting_structure": "a calculated one from the Alexandria database", "slab": {"atoms": 55, "thickness_A": 11.7, "surface_cell": {"a": 6.06, "b": 14.68, "gamma": 78.1}}}, "values": {"surface_energy_J_per_m2": 1.27, "work_function_eV": 4.22, "tensile_surface_stress_averaged_over_directions_N_per_m": 1.2, "outer_atoms_move_out_from_slab_middle_A": {"Al": 0.02}}, "ground_state": {"method": "r²SCAN", "program": "dft", "energy_above_hull_meV_per_atom": 33, "magnetic_order": "none"}, "run_times": {"this_property": ["The learned potential PET-OMat, first guess at the structure, which DFT may not use (11 atoms): 10 s on 4 vCPUs (AMD EPYC).", "The learned potential PET-OMat, screening and relaxations of candidate slabs, 3 runs (at most 112 atoms): from 43 s (1 face) to 4.9 min (13 faces) on 16 vCPUs, summing to 6.3 min.", "r²SCAN relaxation in a fixed cell, 4 runs (cell with vacuum): from 9 s (11 atoms, 81 k-points, 4 steps) to 68 s (66 atoms, 20 k-points, 6 steps) on 16 vCPUs (AMD EPYC), summing to 2.5 min.", "r²SCAN single point, 7 runs: from 7 s (11 atoms, 1,014 k-points) to 53 s (55 atoms, 36 k-points, cell with vacuum) on 16 vCPUs (AMD EPYC), summing to 3.1 min.", "r²SCAN single point (11 atoms, 169 k-points, cell with vacuum): 17 s on 4 vCPUs (AMD EPYC).", "Together these used 3.2 vCPU-hours.", "These runs were for 4 cuts of its faces together."]}}